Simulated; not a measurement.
{"formula": "Mg3Si4O10(O2)", "space_group": "Cc", "property": "relaxed structure and formation energy", "method": {"name": "r²SCAN+rVV10", "program": "dft", "known_error": "On layered crystals in our tests, it missed measured formation enthalpies by 0.08 eV per atom and volumes by 1.9% on average. Its competing phases and elements may have used any of our builds. Put on one zero, their energies agreed within 0.13 meV per atom in nine of ten, but about one magnetic run in fifty ended in another state."}, "notes": ["A learned potential took the relaxation's first steps, and DFT finished it. No distortion of lower symmetry was looked for, except any that an order of spins or orbitals brings, so the crystal may be unstable against one.", "The hull is built from a list of measured and predicted phases of these elements, in the same method. Most of those were relaxed by a learned potential and then loosely by DFT, which in a few left the potential's cell as it was.", "A label such as Mg1 counts that element's sites, in the structure's order.", "The formation energy is relative to hcp Mg, diamond Si and O₂ molecules.", "The gap in r²SCAN+rVV10 is typically 20 to 30% too narrow, by our tests."], "values": {"formation_energy_eV_per_atom": -2.83, "energy_above_hull_meV_per_atom": 118, "cohesive_energy_eV_per_atom": 5.93, "band_gap_eV": 3.77, "gap_is_direct": true, "least_direct_gap_eV": 3.77, "density_g_per_cm3": 2.74, "volume_Å3_per_atom": 12.02, "magnetic_order": "none", "dimensions_of_bonding": 2, "is_polar": true, "nearest_neighbours_Å": {"O–O": 1.59, "Si–O": 1.62, "Mg–O": 1.91}, "neighbours": {"Mg1 and Mg3": "6 O (4 at 1.91 to 1.95 and 2 at 2.18 to 2.20 Å)", "Mg2": "6 O at 2.05 to 2.26 Å [MgO₆ octahedron, angles 77 to 103°]", "Si1, Si2, Si3 and Si4": "4 O at 1.62 to 1.63 Å [SiO₄ tetrahedron]", "O1, O2, O5, O8, O11 and O12": "2 Si at 1.62 to 1.63 Å (141 to 144° apart)", "O3, O4, O9 and O10": "1 Si at 1.63 Å and 3 Mg at 1.94 to 2.20 Å", "O6 and O7": "1 O at 1.59 Å and 3 Mg (2 at 1.91 to 1.92 and 1 at 2.25 to 2.26 Å)"}, "shortest_distances_of_other_pairs_Å": {"Mg–Mg": 2.86, "Si–Si": 3.06, "Mg–Si": 3.19}, "lowest_mixture_of_other_formulas": [{"formula": "MgSiO3", "space_group": "P2_1/c", "share_of_atoms": 0.789, "formation_energy_eV_per_atom": -3.118, "structure_is_from": "the Materials Project"}, {"formula": "SiO2", "space_group": "P3_221", "share_of_atoms": 0.158, "formation_energy_eV_per_atom": -3.055, "structure_is_from": "the Materials Project"}, {"formula": "O2", "space_group": "C2/m", "share_of_atoms": 0.053, "formation_energy_eV_per_atom": -0.068, "structure_is_from": "the Materials Project"}], "energy_above_that_mixture_meV_per_atom": 118}, "structure": {"cell": {"a": 5.391, "b": 9.093, "c": 18.757, "beta": 96.66}, "sites": [["Mg", "4a", 0, 0.0072, 0], ["Mg", "4a", 0.0324, 0.3366, 0.4999], ["Mg", "4a", 0.0645, 0.3197, 0.9993], ["Si", "4a", 0.2662, 0.4951, 0.6488], ["Si", "4a", 0.2667, 0.1689, 0.1485], ["Si", "4a", 0.2973, 0.3421, 0.3508], ["Si", "4a", 0.2989, 0.3219, 0.8509], ["O", "4a", 0.029, 0.2681, 0.3228], ["O", "4a", 0.0308, 0.2465, 0.8239], ["O", "4a", 0.2314, 0.4937, 0.5611], ["O", "4a", 0.2348, 0.1715, 0.061], ["O", "4a", 0.2647, 0.3371, 0.1776], ["O", "4a", 0.2527, 0.1322, 0.5338], ["O", "4a", 0.3124, 0.0405, 0.4657], ["O", "4a", 0.2999, 0.4896, 0.8219], ["O", "4a", 0.3286, 0.3446, 0.4383], ["O", "4a", 0.3342, 0.3207, 0.9386], ["O", "4a", 0.5341, 0.4194, 0.6762], ["O", "4a", 0.5352, 0.0952, 0.1762]], "relaxed_in": "r²SCAN+rVV10", "before_relaxation": {"source": "a calculated one from the Alexandria database", "space_group": "Cc", "cell": {"a": 5.447, "b": 9.195, "c": 20.189, "beta": 93.6}, "sites": [["Mg", "4a", 0, 0.0092, 0], ["Mg", "4a", 0.0325, 0.3347, 0.4998], ["Mg", "4a", 0.065, 0.3216, 0.9995], ["Si", "4a", 0.2403, 0.4916, 0.6396], ["Si", "4a", 0.2413, 0.1726, 0.1395], ["Si", "4a", 0.3238, 0.3418, 0.36], ["Si", "4a", 0.3247, 0.3224, 0.86], ["O", "4a", 0.0652, 0.2627, 0.3338], ["O", "4a", 0.0665, 0.2417, 0.8342], ["O", "4a", 0.2215, 0.4904, 0.5576], ["O", "4a", 0.2255, 0.1747, 0.0577], ["O", "4a", 0.2443, 0.3407, 0.1667], ["O", "4a", 0.2458, 0.1308, 0.5314], ["O", "4a", 0.3194, 0.0383, 0.4682], ["O", "4a", 0.3208, 0.49, 0.8328], ["O", "4a", 0.3395, 0.3439, 0.4418], ["O", "4a", 0.3437, 0.3211, 0.9419], ["O", "4a", 0.4985, 0.4108, 0.6653], ["O", "4a", 0.4999, 0.0936, 0.1658]]}}, "notes_on_the_results": {"notes": ["Through its 6 O, each Mg shares edges with 6 Mg, and corners with 4 Si. Through its 4 O, each Si shares corners with 3 Mg and 3 Si (Si–O–Si 141 to 144°).", "The strongest bonds, judged by their lengths, form layers, and the shortest contact between those is O–O at 3.03 Å.", "Another structure of this formula, one from the Materials Project in space group P-1, lies 7 meV per atom below the crystal. That structure has a formation energy of −2.837 eV per atom and 11.9 Å³ per atom, and is listed with 19 atoms in its primitive cell. On its own mesh of k-points, that structure's gap is 3.9 eV in r²SCAN+rVV10.", "No moments survive from a start with parallel spins.", "The band gap is direct, at Γ."]}, "run_times": {"relaxation_and_ground_state": ["The learned potential PET-MAD, first guess at the structure, which DFT may not use (38 atoms): 21 s on 4 vCPUs (AMD EPYC).", "r²SCAN+rVV10 single point (38 atoms, 24 k-points, spin-polarised): 61 s on 4 vCPUs (Intel Xeon Platinum 8488C).", "r²SCAN+rVV10 relaxation (38 atoms, 24 k-points, 9 steps): 79 s on 4 vCPUs (Intel Xeon 6975P-C).", "r²SCAN+rVV10 relaxation (38 atoms, 98 k-points, 2 steps): 48 s on 16 vCPUs (Intel Xeon).", "r²SCAN+rVV10 single point with band energies, 2 runs (38 atoms, 24 k-points): 69 s (bands at 10 k-points) and 2.0 min (bands at 61 k-points) on 4 vCPUs (Intel Xeon Platinum 8259CL).", "Together these used 36 vCPU-minutes."]}}